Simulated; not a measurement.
{"formula": "HfTi6Sn6", "space_group": "P6/mmm", "property": "altermagnetism and spin splitting", "method": {"name": "r²SCAN", "program": "dft", "known_error": "Its classing of a given order agreed with a second analysis for all 137 antiferromagnets in our tests, so it is as sure as the calculated order and structure."}, "notes": ["The values leave out spin–orbit coupling.", "The remaining notes are on the crystal's structure and ground state.", "r²SCAN can give a metal moments that are too large, or that the real one lacks, and can choose the wrong order."], "values": {"is_altermagnet": false, "largest_spin_moment_within_a_sphere_μB": 0.71}, "structure": {"cell": {"a": 5.662, "c": 9.521}, "sites": [["Hf", "1a", 0, 0, 0], ["Ti", "6i", 0.5, 0, 0.2462], ["Sn", "2c", "1/3", "2/3", 0], ["Sn", "2d", "1/3", "2/3", 0.5], ["Sn", "2e", 0, 0, 0.3132]], "relaxed_in": "r²SCAN", "starting_structure": "a calculated one from the Alexandria database"}, "ground_state": {"method": "r²SCAN", "program": "dft", "energy_above_hull_meV_per_atom": 6, "magnetic_order": "antiferromagnetic"}, "notes_on_the_results": {"notes": ["In the calculated order, spins are parallel out to 4.69 Å, and opposed in all of the Ti–Ti pairs at 4.83 Å and in none at 4.90 Å. The real crystal's pattern can be another.", "It isn't an altermagnet, since a translation takes one spin's atoms to the other's, which makes the two spins' bands the same at every k-point. None of the orders that were searched is one."]}}